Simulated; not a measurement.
{"material": "Hf0.5Zr0.5O2 with Ce on 6.25% of the cation sites, as a (001) film at -3% biaxial strain", "series": ["Hf0.5Zr0.5O2 with 2 X on cation sites, in a cell of 32 formula units, as a (001) film at -3% strain: the element X changes", "Hf0.5Zr0.5O2 with 2 Ce on cation sites, in a cell of 32 formula units, as a (001) film: the strain changes", "Fluorite oxides with 2 Ce on cation sites, in a cell of 32 formula units, as a (001) film at -3% strain: the host changes"], "method": "Plane-wave PAW DFT in our DFT code, with static nuclei, in a neutral periodic cell of 32 formula units, Hf15Zr15Ce2O64. Structures were searched with the learned potential PET-MAD, which also proposed the steps, and relaxed on r²SCAN+rVV10's forces at the k-point (¼, ¼, ¼). Values in r²SCAN, PBEsol and LDA are each relaxed again in that functional, on its own lattice, and HSE06's are single points on the r²SCAN+rVV10 structures. Energies, gaps and charges are taken on four k-points that include Γ, after a search for lower electronic states, which also tries spin in the main method, and in the others if the gap is narrow. A gap is between the last filled and the first empty level there, a defect's included. The smooth cutoff is centred at 570 eV, or 510 eV in HSE06. The film is a bulk cell with no surfaces, whose plane is held at this strain from the same composition's stress-free polar phase (positive is tensile). It can stretch and shear out of that plane. The polar phase's long axis is a, its polar and spacer layers alternate along b, and its polar axis is c. Space groups are those of the pure oxides. The starting state was tested for a plateau by relaxing its atoms further, towards 0.001 eV/Å, and then its cell if they moved, and any fall of over 0.5 meV per formula unit was kept. The reversed states and any minimum on a route weren't tested so. The cations are in one fixed quasi-random arrangement. Coordinations are Hoppe's effective ones, with their weighted bond lengths. The dopants' and vacancies' sites aren't searched again in the reversed state, so it can differ in energy. Uniform reversal is a climbing elastic band on which the rows of anions along c are held in step, as is the ions' net shift along a and b. The atoms are otherwise free. A barrier is its top over the starting state. That top wasn't tested for a second unstable direction, so a lower way may lie beside it. The polarisation is half the charge that a reversal moves along c, by Berry phases. Those phases, and the images' and the reversed state's energies, are at (¼, ¼, ¼). The steepest slope is the field along c at which the band's own path would run downhill throughout. Nothing is relaxed in a field, so it only estimates the intrinsic coercive field. Real films switch by nuclei and moving walls, at lower fields. The free path holds no atoms, and its barrier depends on the cell's size. It was searched with PET-MAD, on which its way between the saddles rests. The other methods have only the saddle that is highest in the main one.", "known_errors": ["The checks against measurements give mean differences, for r²SCAN+rVV10 unless another method is named. Our marks were set beforehand. A value's is in brackets, and changes between compositions or stresses have to be within 50% of their size, with 80% going the right way.", "The polarisation by the tetragonal route, against spontaneous ones inferred from Y-doped HfO2 films: 12% off on 3 values (mark 20%). This met our marks.", "That polarisation, against √3 times the remanent one of (111) HfO2 films with Ce, Y or Zr: 2.1 times as large on 5 values (mark 20%); the changes are 46% off; 2 of 2 go the right way. This missed our marks. A remanent value counts only the part of a film that is polar and switches.", "The steepest slope of a uniform reversal's energy against its polarisation, on the route where it's least, against the coercive fields along c of (111) HfO2 films with Ce, Y or Zr: 7.7 times as large on 5 values (mark 50%). This missed our marks. Films switch by nuclei and moving walls.", "Barriers have no measured values. Other dopants weren't checked, nor the effects of vacancies or strain.", "VASP's r²SCAN+rVV10 differs by 4% on 22 barriers (of 74 meV per formula unit on average).", "In undoped crystals, on 24 barriers (of 106 meV per formula unit on average), the differences from the RPA are 5% for r²SCAN+rVV10, 7% for r²SCAN, 5% for PBEsol, 9% for LDA and 12% for HSE06.", "The free path is searched twice, the second time harder, and the lower sound one is kept. ", "Our DFT code warns that the Berry phases' mesh is coarse, but 2×2×4 k-points changed 15 polarisations by 0.3% at most.", "Another quasi-random arrangement of the dopants changed 48 uniform barriers by 11% on average, and 37 meV per formula unit at most."], "doubts": ["Some of these results are doubtful; see the notes after them."], "starting_state": {"r²SCAN+rVV10": {"a_b_c_A": [5.112, 4.915, 5.201], "angles_deg": [89.5, 90.1, 90.0], "volume_per_cation_site_A3": 32.67, "by_element": {"Ce": {"coordination": 6.6, "bond_A": 2.237, "bader_charge_e": 2.4}, "Hf": {"coordination": 6.8, "bond_A": 2.112, "bader_charge_e": 2.72}, "Zr": {"coordination": 6.8, "bond_A": 2.123, "bader_charge_e": 2.68}, "O": {"coordination": 3.4, "bond_A": 2.12, "bader_charge_e": -1.34}}, "mean_anion_shifts_from_fluorite_A": {"tetragonal_along_a": 0.334, "polar_along_c": 0.3, "antipolar_along_c": 0.302}, "mean_stress_in_the_plane_GPa": -15.1}, "gap_eV": {"r²SCAN+rVV10": 2.52, "HSE06": 4.18}}, "uniform_reversal": {"by the tetragonal structure": {"motion": "The threefold oxygens go back through their fluorite sites, and the same layers end polar.", "barrier_meV_per_formula_unit": {"r²SCAN+rVV10": 53.6, "r²SCAN": 53.7, "PBEsol": 46.1, "LDA": 39.1, "HSE06": 47.1}, "polarisation_uC_per_cm2": {"r²SCAN+rVV10": 60.5, "r²SCAN": 59.1, "PBEsol": 60.3, "LDA": 61.0}, "steepest_slope_as_a_field_there_and_back_MV_per_cm": {"r²SCAN+rVV10": [13.4, 12.9], "r²SCAN": [13.1, 12.7], "PBEsol": [12.4, 11.9], "LDA": [11.1, 10.6]}, "reversed_state's_energy_meV_per_formula_unit": {"r²SCAN+rVV10": 2.7, "r²SCAN": 2.7, "PBEsol": 2.6, "LDA": 2.5}, "r²SCAN+rVV10": {"band": "It began as a straight one by the undistorted tetragonal structure, since a band by way of the relaxed tetragonal minimum was higher.", "anions'_mean_travel_against_the_cations_A": 0.599, "effective_charge_of_an_anion_over_that_travel_e": -2.06, "images": {"charge_switched_uC_per_cm2": [0.0, 7.4, 14.6, 22.3, 30.9, 43.2, 60.5, 77.4, 90.2, 98.5, 106.4, 113.7, 121.0], "energy_meV_per_formula_unit": [0.0, 8.1, 26.8, 45.0, 52.2, 42.1, 29.1, 42.3, 53.4, 46.8, 28.9, 10.6, 2.7], "largest_force_left_eV_per_A": 0.03}}, "top": {"r²SCAN+rVV10": {"a_b_c_A": [5.112, 4.915, 5.193], "angles_deg": [90.7, 90.2, 90.0], "volume_per_cation_site_A3": 32.61, "by_element": {"Ce": {"coordination": 7.3, "bond_A": 2.255, "bader_charge_e": 2.4}, "Hf": {"coordination": 6.6, "bond_A": 2.11, "bader_charge_e": 2.73}, "Zr": {"coordination": 6.7, "bond_A": 2.125, "bader_charge_e": 2.69}, "O": {"coordination": 3.3, "bond_A": 2.124, "bader_charge_e": -1.35}}, "mean_anion_shifts_from_fluorite_A": {"tetragonal_along_a": 0.262, "polar_along_c": -0.135, "antipolar_along_c": -0.098}, "mean_stress_in_the_plane_GPa": -15.7}, "gap_eV": {"r²SCAN+rVV10": 2.7, "HSE06": 4.29}}}, "with the layers changing roles": {"motion": "The spacer layers turn polar as the polar ones turn into spacers. Halfway is the Pbcn structure, or the tetragonal one where the antipolar shift vanishes.", "barrier_meV_per_formula_unit": {"r²SCAN+rVV10": 53.2, "r²SCAN": 53.3, "PBEsol": 45.8, "LDA": 39.1, "HSE06": 47.0}, "polarisation_uC_per_cm2": {"r²SCAN+rVV10": 60.5, "r²SCAN": 59.1, "PBEsol": 60.3, "LDA": 61.0}, "steepest_slope_as_a_field_there_and_back_MV_per_cm": {"r²SCAN+rVV10": [13.6, 13.5], "r²SCAN": [13.2, 13.1], "PBEsol": [12.6, 12.4], "LDA": [11.5, 11.3]}, "reversed_state's_energy_meV_per_formula_unit": {"r²SCAN+rVV10": -0.8, "r²SCAN": -0.7, "PBEsol": -0.6, "LDA": -0.7}, "antipolar_shift_near_halfway_A": {"r²SCAN+rVV10": 0.0, "r²SCAN": 0.0, "PBEsol": 0.0, "LDA": 0.0}, "r²SCAN+rVV10": {"anions'_mean_travel_against_the_cations_A": 0.599, "effective_charge_of_an_anion_over_that_travel_e": -2.06, "images": {"charge_switched_uC_per_cm2": [0.0, 9.6, 18.9, 30.6, 39.9, 49.6, 60.9, 70.0, 80.0, 90.2, 102.2, 111.5, 121.0], "energy_meV_per_formula_unit": [0.0, 13.8, 38.9, 53.2, 46.5, 33.8, 27.5, 32.4, 44.8, 52.3, 37.6, 12.7, -0.8], "largest_force_left_eV_per_A": 0.03}}, "top": {"r²SCAN+rVV10": {"a_b_c_A": [5.112, 4.915, 5.193], "angles_deg": [89.5, 90.2, 90.0], "volume_per_cation_site_A3": 32.61, "by_element": {"Ce": {"coordination": 7.4, "bond_A": 2.26, "bader_charge_e": 2.41}, "Hf": {"coordination": 6.6, "bond_A": 2.11, "bader_charge_e": 2.73}, "Zr": {"coordination": 6.6, "bond_A": 2.123, "bader_charge_e": 2.69}, "O": {"coordination": 3.3, "bond_A": 2.123, "bader_charge_e": -1.35}}, "mean_anion_shifts_from_fluorite_A": {"tetragonal_along_a": 0.262, "polar_along_c": 0.136, "antipolar_along_c": 0.099}, "mean_stress_in_the_plane_GPa": -15.8}, "gap_eV": {"r²SCAN+rVV10": 2.67, "HSE06": 4.24}}}, "across the cation planes": {"motion": "The threefold oxygens go on through a plane of cations, by the Pbcm structure. That moves charge the opposite way to the other two routes.", "barrier_meV_per_formula_unit": {"r²SCAN+rVV10": 105.4, "r²SCAN": 114.8, "PBEsol": 107.3, "LDA": 107.1, "HSE06": 127.0}, "polarisation_uC_per_cm2": {"r²SCAN+rVV10": 67.0, "r²SCAN": 67.7, "PBEsol": 67.6, "LDA": 69.0}, "steepest_slope_as_a_field_there_and_back_MV_per_cm": {"r²SCAN+rVV10": [24.1, 18.3], "r²SCAN": [21.2, 16.9], "PBEsol": [22.9, 17.7], "LDA": [25.2, 20.6]}, "reversed_state's_energy_meV_per_formula_unit": {"r²SCAN+rVV10": -0.5, "r²SCAN": -0.4, "PBEsol": -0.4, "LDA": -0.4}, "r²SCAN+rVV10": {"anions'_mean_travel_against_the_cations_A": 0.7, "effective_charge_of_an_anion_over_that_travel_e": -1.95, "images": {"charge_switched_uC_per_cm2": [0.0, 6.6, 14.5, 23.5, 32.8, 42.3, 47.9, 62.8, 68.6, 70.5, 85.5, 91.8, 101.2, 110.5, 119.4, 127.3, 134.0], "energy_meV_per_formula_unit": [0.0, 6.1, 25.1, 54.1, 83.1, 101.5, 104.4, 81.8, 65.2, 83.5, 104.8, 101.2, 82.7, 54.1, 25.0, 5.7, -0.5], "largest_force_left_eV_per_A": 0.07}}, "top": {"r²SCAN+rVV10": {"a_b_c_A": [5.112, 4.915, 5.189], "angles_deg": [89.9, 89.9, 90.0], "volume_per_cation_site_A3": 32.59, "by_element": {"Ce": {"coordination": 6.4, "bond_A": 2.248, "bader_charge_e": 2.39}, "Hf": {"coordination": 6.2, "bond_A": 2.097, "bader_charge_e": 2.71}, "Zr": {"coordination": 6.3, "bond_A": 2.121, "bader_charge_e": 2.67}, "O": {"coordination": 3.1, "bond_A": 2.105, "bader_charge_e": -1.34}}, "mean_anion_shifts_from_fluorite_A": {"tetragonal_along_a": 0.387, "polar_along_c": 0.741, "antipolar_along_c": 0.728}, "mean_stress_in_the_plane_GPa": -9.8}, "gap_eV": {"r²SCAN+rVV10": 2.35, "HSE06": 3.98}}}}, "easiest_uniform_route": {"r²SCAN+rVV10": "with the layers changing roles or by the tetragonal structure (within 2 meV)", "r²SCAN": "with the layers changing roles or by the tetragonal structure (within 2 meV)", "PBEsol": "with the layers changing roles or by the tetragonal structure (within 2 meV)", "LDA": "by the tetragonal structure or with the layers changing roles (within 2 meV)", "HSE06": "with the layers changing roles or by the tetragonal structure (within 2 meV)"}, "lowest_free_path_found": {"search": "PET-MAD relaxed 14 paths, towards 3 reversed states. The one that was kept, by its r²SCAN+rVV10 top, began as the route across the cation planes, taken by single rows of oxygen. It has 6 high summits in PET-MAD, of which r²SCAN+rVV10 refined 1.", "barrier_meV_per_formula_unit": {"r²SCAN+rVV10": 29.7, "r²SCAN": 33.3, "PBEsol": 31.2, "LDA": 31.5, "HSE06": 38.1}, "PET-MAD": {"deepest_well_on_the_way_under_both_polar_states_meV_per_formula_unit": 35}, "r²SCAN+rVV10": {"barrier_eV_per_cell": 0.95, "barrier_over_the_lowest_uniform_one": 0.56, "rows_of_oxygen_at_the_top": {"under a fifth of the way": 5, "on their way": 3, "over four fifths of the way": 0}}, "top": {"r²SCAN+rVV10": {"a_b_c_A": [5.112, 4.915, 5.2], "angles_deg": [89.2, 89.9, 90.0], "volume_per_cation_site_A3": 32.66, "by_element": {"Ce": {"coordination": 6.4, "bond_A": 2.234, "bader_charge_e": 2.4}, "Hf": {"coordination": 6.7, "bond_A": 2.111, "bader_charge_e": 2.72}, "Zr": {"coordination": 6.6, "bond_A": 2.122, "bader_charge_e": 2.68}, "O": {"coordination": 3.3, "bond_A": 2.118, "bader_charge_e": -1.34}}, "mean_anion_shifts_from_fluorite_A": {"tetragonal_along_a": 0.347, "polar_along_c": 0.456, "antipolar_along_c": 0.464}, "mean_stress_in_the_plane_GPa": -12.9}, "gap_eV": {"r²SCAN+rVV10": 2.45, "HSE06": 4.09}}}, "changes": {"from": "Hf0.5Zr0.5O2 with Ce on 6.25% of the cation sites, as a (001) film at 0% biaxial strain", "the barrier to uniform reversal by the tetragonal structure, in meV per formula unit": {"r²SCAN+rVV10": 0.5, "r²SCAN": -0.1, "PBEsol": -3.2, "LDA": -7.2, "HSE06": -3.7, "methods_agree_on_the_sign": "too close to tell"}, "the barrier to uniform reversal with the layers changing roles, in meV per formula unit": {"r²SCAN+rVV10": 0.2, "r²SCAN": 0.8, "PBEsol": -3.5, "LDA": -7.0, "HSE06": -3.6, "methods_agree_on_the_sign": "too close to tell"}, "the barrier to uniform reversal across the cation planes, in meV per formula unit": {"r²SCAN+rVV10": -43.2, "r²SCAN": -47.3, "PBEsol": -45.1, "LDA": -41.2, "HSE06": -54.0, "methods_agree_on_the_sign": "yes"}, "the barrier on the lowest free path found, in meV per formula unit": {"r²SCAN+rVV10": -9.1, "r²SCAN": -6.5, "PBEsol": -5.0, "LDA": -7.1, "HSE06": -4.6, "methods_agree_on_the_sign": "yes"}, "the polarisation that reverses by the tetragonal structure, in μC/cm²": {"r²SCAN+rVV10": 9.2, "r²SCAN": 9.9, "PBEsol": 8.7, "LDA": 7.5, "methods_agree_on_the_sign": "yes"}, "the polarisation that reverses across the cation planes, in μC/cm²": {"r²SCAN+rVV10": -1.7, "r²SCAN": -2.5, "PBEsol": -1.2, "LDA": 0.2, "methods_agree_on_the_sign": "too close to tell"}}, "r²SCAN+rVV10_structure_at_the_top_with_the_layers_changing_roles": {"cell_A": [[10.224, 0.0, 0.0], [0.0, 9.829, 0.0], [-0.039, 0.083, 10.385]], "fractional_positions": {"Ce": "0.0047 0.0003 0.0173; 0.2480 0.5023 0.2653", "Hf": "0.0071 0.0068 0.5086; 0.9876 0.2454 0.7585; 0.0071 0.5084 0.5127; 0.9883 0.7432 0.2598; 0.2589 0.2443 0.5101; 0.2592 0.7504 0.5145; 0.4950 0.2476 0.2586; 0.4903 0.2457 0.7578; 0.5060 0.5005 0.0099; 0.5090 0.5091 0.5091; 0.4959 0.7512 0.2587; 0.7411 0.0038 0.7596; 0.7569 0.2507 0.0103; 0.7558 0.2475 0.5103; 0.7552 0.7439 0.0075", "Zr": "0.9922 0.2516 0.2662; 0.0057 0.5037 0.0095; 0.9927 0.7475 0.7588; 0.2487 0.0017 0.2656; 0.2389 0.0075 0.7580; 0.2587 0.2454 0.0077; 0.2412 0.5031 0.7609; 0.2600 0.7443 0.0088; 0.5079 0.0051 0.0096; 0.5086 0.0062 0.5090; 0.4923 0.7478 0.7622; 0.7447 0.0059 0.2608; 0.7426 0.5045 0.2605; 0.7407 0.5039 0.7594; 0.7585 0.7486 0.5099", "O": "0.1481 0.1363 0.1427; 0.1087 0.1370 0.3889; 0.1385 0.1399 0.6351; 0.1120 0.1401 0.8813; 0.0913 0.3852 0.1549; 0.1495 0.3871 0.4198; 0.0798 0.3978 0.6674; 0.1639 0.3943 0.9141; 0.1349 0.6402 0.1327; 0.1080 0.6429 0.3926; 0.1430 0.6372 0.6361; 0.1056 0.6327 0.8848; 0.0971 0.8883 0.1763; 0.1664 0.9001 0.4224; 0.0861 0.8937 0.6581; 0.1590 0.8829 0.9003; 0.3967 0.1136 0.1417; 0.3613 0.1235 0.3883; 0.3904 0.1141 0.6369; 0.3583 0.1132 0.8877; 0.3530 0.3602 0.1461; 0.4055 0.3683 0.4036; 0.3326 0.3555 0.6592; 0.4124 0.3602 0.9027; 0.3986 0.6204 0.1355; 0.3661 0.6270 0.3965; 0.3933 0.6127 0.6417; 0.3574 0.6133 0.8902; 0.3421 0.8597 0.1574; 0.4100 0.8694 0.4019; 0.3388 0.8598 0.6610; 0.4110 0.8592 0.9104; 0.6433 0.1389 0.1395; 0.6097 0.1376 0.3885; 0.6411 0.1373 0.6393; 0.6062 0.1379 0.8886; 0.5939 0.3911 0.1568; 0.6557 0.3905 0.4080; 0.5838 0.3913 0.6570; 0.6602 0.3922 0.9089; 0.6429 0.6385 0.1408; 0.6099 0.6378 0.3883; 0.6416 0.6362 0.6379; 0.6064 0.6355 0.8916; 0.5939 0.8927 0.1583; 0.6604 0.8915 0.4071; 0.5887 0.8914 0.6573; 0.6579 0.8900 0.9064; 0.8878 0.1242 0.1481; 0.8576 0.1172 0.3937; 0.8905 0.1134 0.6392; 0.8514 0.1190 0.8861; 0.8418 0.3670 0.1541; 0.9044 0.3655 0.4094; 0.8332 0.3576 0.6594; 0.9121 0.3569 0.9086; 0.8895 0.6178 0.1375; 0.8598 0.6175 0.3884; 0.8912 0.6150 0.6385; 0.8548 0.6117 0.8898; 0.8434 0.8642 0.1523; 0.9120 0.8634 0.4046; 0.8370 0.8613 0.6564; 0.9005 0.8560 0.9003"}}, "notes_on_the_results": {"doubts": ["In PET-MAD the free path passes through a structure 35 meV per formula unit below both polar states. The barrier that is given counts from the start, and the climb out of that structure is larger."]}, "run_times": ["tighter r²SCAN+rVV10 relaxations of the phases in our DFT code, 7 runs (96 atoms): 74 to 124 s each on 8 vCPUs (AMD EPYC, Intel Xeon).", "one route's r²SCAN+rVV10 relaxations and elastic bands in our DFT code, with starts and steps from PET-MAD, 4 runs (96 atoms): 844 to 3,045 s each on 8 vCPUs (AMD EPYC, Intel Xeon).", "a search for paths with PET-MAD, and its r²SCAN+rVV10 saddles in our DFT code, 2 runs (96 atoms): 1,213 to 3,633 s each on 16 vCPUs (AMD EPYC).", "r²SCAN+rVV10 single points in our DFT code, with a search for lower electronic states and Bader charges (96 atoms): 1,641 s on 8 vCPUs (AMD EPYC).", "the phases, bands and saddle relaxed again in r²SCAN, in our DFT code, with steps from PET-MAD (96 atoms): 2,361 s on 8 vCPUs (AMD EPYC).", "tighter r²SCAN relaxations of the phases in our DFT code (96 atoms): 484 s on 8 vCPUs (Intel Xeon).", "r²SCAN single points in our DFT code, with a search for lower electronic states (96 atoms): 1,119 s on 8 vCPUs (AMD EPYC).", "the phases, bands and saddle relaxed again in PBEsol, in our DFT code, with steps from PET-MAD (96 atoms): 2,407 s on 8 vCPUs (Intel Xeon).", "tighter PBEsol relaxations of the phases in our DFT code (96 atoms): 278 s on 8 vCPUs (AMD EPYC).", "PBEsol single points in our DFT code, with a search for lower electronic states (96 atoms): 682 s on 8 vCPUs (AMD EPYC).", "the phases, bands and saddle relaxed again in LDA, in our DFT code, with steps from PET-MAD (96 atoms): 1,653 s on 8 vCPUs (AMD EPYC).", "tighter LDA relaxations of the phases in our DFT code (96 atoms): 218 s on 8 vCPUs (AMD EPYC).", "LDA single points in our DFT code, with a search for lower electronic states (96 atoms): 1,406 s on 8 vCPUs (Intel Xeon).", "HSE06 single points in our DFT code, with a search for lower electronic states (96 atoms): 3,172 s on 16 vCPUs (AMD EPYC).", "r²SCAN+rVV10 single points in our DFT code, with a search for lower electronic states and Berry phases (96 atoms): 4,469 s on 8 vCPUs (Intel Xeon).", "r²SCAN single points in our DFT code, with a search for lower electronic states and Berry phases (96 atoms): 2,319 s on 8 vCPUs (AMD EPYC).", "PBEsol single points in our DFT code, with a search for lower electronic states and Berry phases (96 atoms): 4,220 s on 8 vCPUs (Intel Xeon).", "LDA single points in our DFT code, with a search for lower electronic states and Berry phases (96 atoms): 1,874 s on 8 vCPUs (AMD EPYC)."]}